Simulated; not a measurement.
{"formula": "Y2Al3Sn", "space_group": "Pmm2", "property": "relaxed structure and formation energy", "method": {"name": "r²SCAN", "program": "dft", "known_error": "On alloys and other crystals with few anions or none in our tests, it missed measured formation enthalpies by 0.05 eV per atom and volumes by 1.5% on average. Its competing phases and elements may have used any of our builds. Put on one zero, their energies agreed within 0.13 meV per atom in nine of ten, but about one magnetic run in fifty ended in another state."}, "notes": ["A learned potential took the relaxation's first steps, and DFT finished it. No distortion of lower symmetry was looked for, except any that an order of spins or orbitals brings, so the crystal may be unstable against one.", "The values with spin–orbit coupling rest on a further run, with no atom moved. All the others leave it out.", "The hull is built from a list of measured and predicted phases of these elements, in the same method. Most of those were relaxed by a learned potential and then loosely by DFT, which in a few left the potential's cell as it was.", "In our tests the cohesive energies of 22 transition metals missed by 0.4 eV per atom on average, and a compound carries its elements' errors in proportion.", "The states at the Fermi level are averaged over about 0.1 eV.", "A label such as Y1 counts that element's sites, in the structure's order.", "The formation energy is relative to hcp Y (ferromagnetic in r²SCAN, unlike the real metal; the moments lower that metal by about 40 meV per Y atom), fcc Al and grey Sn.", "Our list of phases has no other structure of this formula, so none was compared.", "r²SCAN puts grey tin, the reference for Sn, about 0.1 eV per atom too far below white tin, the metal (against the real difference in Mehl et al., arXiv:2010.07168). So a metal's formation energy can be about 0.1 eV too high for each Sn atom, as our fit to measured intermetallics also finds, with a wide scatter. That changes its energy above the hull only where elemental Sn is a competing phase."], "values": {"formation_energy_eV_per_atom": -0.518, "energy_above_hull_meV_per_atom": 79, "cohesive_energy_eV_per_atom": 4.23, "band_gap_eV": 0.0, "states_at_fermi_level_per_eV_per_atom": 0.39, "unenhanced_sommerfeld_coefficient_mJ_per_K2_per_mol_of_atoms": 0.92, "density_g_per_cm3": 4.55, "volume_Å3_per_atom": 22.96, "magnetic_order": "none", "formation_energy_with_spin_orbit_eV_per_atom": -0.518, "band_gap_with_spin_orbit_eV": 0.0, "states_at_fermi_level_with_spin_orbit_per_eV_per_atom": 0.39, "dimensions_of_bonding": 3, "is_polar": true, "nearest_neighbours_Å": {"Al–Al": 2.49, "Al–Sn": 2.61, "Y–Al": 3.17}, "neighbours": {"Y1": "8 Al (2 at 3.21, 4 at 3.27 and 2 at 3.38 Å) and 4 Sn at 3.27 Å", "Y2": "10 Al (2 at 3.17, 4 at 3.24 and 4 at 3.26 Å) and 2 Sn at 3.32 Å", "Al1": "3 Al (1 at 2.49 and 2 at 2.50 Å) and 6 Y (2 at 3.21 and 4 at 3.26 Å)", "Al2": "1 Al at 2.49 Å, 2 Sn at 2.61 Å and 6 Y (4 at 3.24 and 2 at 3.38 Å)", "Al3": "2 Al at 2.50 Å, 1 Sn at 2.61 Å and 6 Y (2 at 3.17 and 4 at 3.27 Å)", "Sn": "3 Al at 2.61 Å and 6 Y (4 at 3.27 and 2 at 3.32 Å)"}, "lowest_mixture_of_other_formulas": [{"formula": "YAl3", "space_group": "P6_3/mmc", "share_of_atoms": 0.667, "formation_energy_eV_per_atom": -0.468, "structure_is_from": "the Materials Project"}, {"formula": "YSn", "space_group": "Cmcm", "share_of_atoms": 0.333, "formation_energy_eV_per_atom": -0.853, "structure_is_by_analogy": true}], "energy_above_that_mixture_meV_per_atom": 79}, "structure": {"cell": {"a": 4.067, "b": 4.415, "c": 7.671}, "sites": [["Y", "1a", 0, 0, 0], ["Y", "1b", 0, 0.5, 0.4882], ["Al", "1c", 0.5, 0, 0.3235], ["Al", "1c", 0.5, 0, 0.6487], ["Al", "1d", 0.5, 0.5, 0.1707], ["Sn", "1d", 0.5, 0.5, 0.8301]], "relaxed_in": "r²SCAN", "before_relaxation": {"source": "a guess, made by putting other elements into another crystal's structure, and relaxing or resizing it with learned potentials", "space_group": "Pmm2", "cell": {"a": 3.946, "b": 4.457, "c": 7.779}, "sites": [["Y", "1a", 0, 0, 0], ["Y", "1b", 0, 0.5, 0.4874], ["Al", "1c", 0.5, 0, 0.3235], ["Al", "1c", 0.5, 0, 0.6478], ["Al", "1d", 0.5, 0.5, 0.1708], ["Sn", "1d", 0.5, 0.5, 0.8297]]}}, "notes_on_the_results": {"notes": ["The relaxed crystal is itself among the listed phases, one built by analogy with a form of La₂Al₃Sn.", "No lower state came from starting with parallel or opposed spins."]}, "run_times": {"relaxation_and_ground_state": ["The learned potential PET-MAD, first guess at the structure, which DFT may not use (6 atoms): 16 s on 4 vCPUs (AMD EPYC).", "r²SCAN single point, 10 runs: from 10 s (6 atoms, 256 k-points, light settings) to 27 s (6 atoms, 252 k-points, spin-polarised, light settings) on 4 vCPUs (Intel Xeon), summing to 3.0 min.", "r²SCAN single point, 2 runs (12 atoms, spin-polarised, light settings): 9 s (126 k-points) and 13 s (128 k-points) on 16 vCPUs (Intel Xeon).", "r²SCAN relaxation (6 atoms, 280 k-points, 11 steps): 49 s on 4 vCPUs (Intel Xeon).", "r²SCAN relaxation (6 atoms, 640 k-points, 5 steps): 13 s on 16 vCPUs (Intel Xeon).", "r²SCAN single point with band energies (6 atoms, 336 k-points, bands at 282 k-points): 10 s on 16 vCPUs (Intel Xeon).", "r²SCAN single point with density of states (6 atoms, 128 k-points, 1,024-point k-mesh for the density of states): 19 s on 4 vCPUs (Intel Xeon).", "r²SCAN+SOC single point with density of states (6 atoms, 128 k-points, 1,024-point k-mesh for the density of states): 18 s on 16 vCPUs (Intel Xeon).", "Together these used 34 vCPU-minutes."]}}